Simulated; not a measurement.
{"film": "amorphous In–Ga–Zn oxide (In:Ga:Zn = 10:1:1)", "defect": "one added H", "method": "Plane-wave PAW DFT in VASP 6.6.1, with the potentials In_d, Ga_d_GW, Zn, O and H, at 450 eV, in a periodic amorphous cell of about 72 metal atoms, made self-consistent at the one k-point (¼, ¼, ¼). Each run begins with a rough one in PBEsol, which in a charged cell gives a BRMIX warning, as it starts from neutral atoms. Every run is a single point at a structure that r²SCAN relaxed in our DFT code, in a cell that a learned potential had quenched. A defect's structure is a minimum from a search about one site. It needn't be the lowest there, nor its charge the stable one. The cell has one defect for about 100 O, and a uniform background cancels any charge. Its O are matched to the perfect film's by the least movement, which also names any vacant site, and a distance from the defect is from the nearest of that site and its H. The O K edge is the absorption of X-rays by one O's 1s electron, in the dipole approximation, as the mean of three polarisations. The cell is made self-consistent, without spin, with a whole 1s electron or half of one taken from that O and from the cell, in the meta-GGA r²SCAN or LAK. With that density held, the empty levels are found at four special k-points. A line's energy is its level, plus the cost in total energy of the whole hole in the same functional, plus one constant for each method, which puts crystalline ZnO's highest peak at 537.6 eV, the median of seven published spectra, which span 1.1 eV. Lines are Gaussians, 1 eV wide at half height, and there are no vibrations or excitations of a second electron. Everything is for 528 to 548 eV. The edge is where the cross-section first reaches 0.25 Mb, the mean energy is weighted by it, and a peak is a maximum that stands out by 3% of the highest. An initial-state shift is the depth of r²SCAN's 1s level with no hole, less the mean in the perfect cell. For that, the levels of the half of the atoms that lie furthest from the defect are aligned with the perfect cell's. The O is the hydroxyl's, or at a vacancy the one within 4 Å whose level the vacancy changes most, up or down. It's compared with the O at the same site of the perfect film. A film's spectrum would be the mean over all its O. The initial-state shifts aren't corrected for the charged defect's periodic images or background. In, Ga and Zn count as bonded to O within 2.65, 2.35 and 2.5 Å, and to H within 2.45, 2.2 and 2.25, and H to O within 1.3.", "film's_making": "The film is modelled by 7 cubic, periodic and stoichiometric cells of 177 atoms, with no surface and no hydrogen of their own. A learned potential cooled each from a melt, at 30 K/ps from 1,900 to 700 K, at no pressure. Most compositions were cooled more slowly, but those like this one then tend to crystallise. 1 more of this film's cells was dropped for beginning to crystallise. r²SCAN relaxed the cells to zero pressure, though a cube keeps a shear stress of about 1 GPa, and aged them: it put a vacancy (neutral, and +2) or a proton at each O, or a hydride beside each metal atom, relaxed, undid that and relaxed again, and kept any form that was over 0.04 eV lower with no O–O or metal–metal bond. A wider search can still find lower ones. A sputtered or ALD film isn't made so, and its structure may differ.", "known_errors": "At three sites in r²SCAN with a whole hole, a 3×3×3 mesh in place of the four k-points changed the cross-section by 1% on average, and moved the edge and peaks by at most 0.1 eV, though a faint peak can come or go. No larger cell was tried, and no second code has repeated a spectrum.", "lab_check": "Six measured peaks of crystalline β-Ga₂O₃, In₂O₃ and Mg(OH)₂ were compared with our nearest ones. On the scale that we had fixed beforehand, from the highest peaks of ZnO and MgO, r²SCAN's with a whole hole were 1.0 eV off on average, or 30% of the peaks' spacing, which misses our bar of 15%. That matched different peaks of MgO, so after seeing the spectra we set the scale here on ZnO alone. On it the miss is 0.5 eV (15%) with a whole hole in either functional, which is no fresh test. Half a hole does as well on the oxides, but gives no separate first peak in the hydroxide. The heights weren't checked, and we found no measured spectrum of a film like these or of a defect.", "series": "O K edges: added H atoms in amorphous In–Ga–Zn oxide (In:Ga:Zn = 10:1:1)", "cell": {"name": "cell 5, site 167, from a later search", "atoms_with_no_defect": "In60 Ga6 Zn6 O105", "side_Å": 13.35, "film's_density_g/cm³": 6.57}, "charge": "+1", "hydrogen_is": "a hydroxyl", "atoms_within_4_Å_of_the_defect_or_described_below,_by_their_numbers_in_this_cell,_xyz_in_Å": "H 177: 0.00 0.00 0.00; O 108: -0.06 -0.22 -0.97; O 117: 0.55 0.04 1.40; In 6: 1.88 1.63 0.69; In 59: -1.88 -1.12 -1.41; Zn 67: 0.07 0.86 -2.57; In 7: 1.47 -1.72 1.57; O 113: -2.48 -1.49 0.66; O 167: 3.00 -0.03 0.08; O 139: 0.58 2.93 -0.40; O 88: -1.62 1.85 1.77; In 9: -0.17 0.85 3.15; In 32: 2.70 -1.17 -1.60; O 173: 2.11 -2.69 -0.15; In 42: -3.09 0.35 1.56; O 81: 1.54 -0.64 -3.21; O 128: -0.72 -2.94 -2.07; O 126: -3.42 0.41 -1.42; O 111: -1.20 -0.54 -3.49; In 53: -1.20 3.52 0.52; O 121: 1.31 2.45 2.56; O 147: -1.94 -0.56 3.28; O 169: 0.07 -3.18 2.19; O 78: -1.59 2.11 -2.91; In 47: -1.92 -2.46 2.43", "O": "atom 108", "is": "a hydroxyl's O", "neighbours_(and_how_many_O_each_metal_has)": "Zn at 1.93 Å (5 O), In at 2.08 Å (6 O); H at 0.996 Å", "from_the_defect_Å": 1.0, "in_the_perfect_film": "Zn at 1.90 Å (5 O), In at 2.13 Å (5 O), In at 2.14 Å (6 O)", "moved_from_there_Å": 0.66, "initial-state_shift_in_r²SCAN_eV": 0.18, "of_which_the_change_from_the_perfect_film_eV": 0.67, "absorption_in_the_perfect_film": {"cross-section_in_Mb_at_every_0.5_eV_from_528_eV": {"r²SCAN, whole hole": "0.00 0.00 0.00 0.01 0.04 0.14 0.34 0.55 0.65 0.70 0.71 0.68 0.64 0.67 0.70 0.73 0.77 0.76 0.61 0.54 0.62 0.66 0.61 0.56 0.49 0.41 0.36 0.33 0.32 0.36 0.40 0.40 0.41 0.42 0.40 0.42 0.43 0.40 0.39 0.38 0.35", "r²SCAN, half a hole": "0.00 0.00 0.01 0.04 0.10 0.21 0.34 0.46 0.58 0.72 0.90 0.92 0.76 0.65 0.68 0.79 0.94 0.89 0.74 0.73 0.80 0.81 0.80 0.72 0.62 0.52 0.45 0.39 0.40 0.44 0.46 0.46 0.47 0.46 0.48 0.49 0.46 0.46 0.45 0.41 0.40", "LAK, whole hole": "0.00 0.00 0.00 0.01 0.05 0.16 0.36 0.55 0.64 0.69 0.71 0.66 0.63 0.66 0.68 0.72 0.75 0.73 0.58 0.51 0.60 0.66 0.60 0.53 0.47 0.39 0.34 0.33 0.32 0.36 0.40 0.39 0.41 0.41 0.39 0.41 0.41 0.39 0.38 0.37 0.35"}, "peaks_in_eV_(and_Mb)": {"r²SCAN, whole hole": "533.0 (0.71), 536.2 (0.78), 538.4 (0.66), 544.3 (0.42), 545.8 (0.43)", "r²SCAN, half a hole": "533.3 (0.94), 536.1 (0.95), 538.5 (0.81), 545.3 (0.50)", "LAK, whole hole": "532.9 (0.71), 536.1 (0.76), 538.4 (0.66), 544.3 (0.42), 545.8 (0.42)"}, "edge_eV": {"r²SCAN, whole hole": 530.81, "r²SCAN, half a hole": 530.65, "LAK, whole hole": 530.75}, "mean_energy_eV": {"r²SCAN, whole hole": 538.32, "r²SCAN, half a hole": 538.4, "LAK, whole hole": 538.29}}, "absorption_with_the_defect": {"cross-section_in_Mb_at_every_0.5_eV_from_528_eV": {"r²SCAN, whole hole": "0.00 0.00 0.00 0.00 0.00 0.00 0.01 0.02 0.06 0.15 0.28 0.39 0.49 0.58 0.63 0.79 0.80 0.65 0.60 0.66 0.79 0.90 0.91 0.85 0.82 0.79 0.83 0.86 0.80 0.70 0.61 0.57 0.57 0.52 0.46 0.43 0.42 0.38 0.35 0.34 0.36", "r²SCAN, half a hole": "0.00 0.00 0.00 0.00 0.00 0.01 0.02 0.05 0.10 0.18 0.26 0.34 0.44 0.54 0.65 0.79 0.82 0.72 0.63 0.63 0.64 0.68 0.73 0.76 0.74 0.75 0.80 0.91 1.00 0.95 0.83 0.86 0.85 0.74 0.68 0.65 0.58 0.50 0.45 0.45 0.48", "LAK, whole hole": "0.00 0.00 0.00 0.00 0.00 0.00 0.01 0.02 0.06 0.14 0.26 0.38 0.49 0.59 0.63 0.77 0.82 0.67 0.60 0.66 0.81 0.90 0.88 0.79 0.76 0.73 0.76 0.82 0.79 0.72 0.63 0.56 0.54 0.51 0.46 0.43 0.43 0.40 0.35 0.33 0.35"}, "peaks_in_eV_(and_Mb)": {"r²SCAN, whole hole": "535.7 (0.83), 538.8 (0.92), 541.4 (0.86)", "r²SCAN, half a hole": "535.8 (0.83), 542.1 (1.01), 543.7 (0.87)", "LAK, whole hole": "535.8 (0.84), 538.7 (0.91), 541.6 (0.82)"}, "edge_eV": {"r²SCAN, whole hole": 532.89, "r²SCAN, half a hole": 532.94, "LAK, whole hole": 532.96}, "mean_energy_eV": {"r²SCAN, whole hole": 539.91, "r²SCAN, half a hole": 540.45, "LAK, whole hole": 539.9}}, "change_from_the_perfect_film_eV": {"edge": {"r²SCAN, whole hole": 2.08, "r²SCAN, half a hole": 2.28, "LAK, whole hole": 2.21}, "mean energy": {"r²SCAN, whole hole": 1.58, "r²SCAN, half a hole": 2.05, "LAK, whole hole": 1.61}}, "run_times": ["r²SCAN ground state, with core levels and field gradients, in VASP, 2 runs (177 to 178 atoms): 628 to 831 s each on 16 vCPUs (AMD EPYC, Intel Xeon).", "r²SCAN single point with a core hole, and its absorption at that density, in VASP, 2 runs (177 to 178 atoms): 1,655 to 2,488 s each on 16 vCPUs (AMD EPYC).", "r²SCAN single point with half a core hole, and its absorption at that density, in VASP, 2 runs (177 to 178 atoms): 2,902 to 3,059 s each on 16 vCPUs (AMD EPYC, Intel Xeon).", "LAK single point with a core hole, and its absorption at that density, in VASP, 2 runs (177 to 178 atoms): 2,436 to 3,313 s each on 16 vCPUs (Intel Xeon).", "LAK ground state, with core levels and field gradients, in VASP, 2 runs (177 to 178 atoms): 804 to 870 s each on 16 vCPUs (AMD EPYC, Intel Xeon)."]}